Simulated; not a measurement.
{"formula": "Ba2NiGa7", "space_group": "P-4m2", "property": "optical response and colour of a metal", "method": {"name": "r²SCAN", "program": "dft", "known_error": "In our tests on 21 metals, its reflectance near 633 nm missed the measured one by 4 percentage points in the median, but by 19 to 28 in copper, TiN and AuAl₂, and in an earlier test by 38 in VN."}, "notes": ["The spectrum is that of independent particles, without local fields or spin–orbit coupling. The free electrons' damping isn't calculated, but taken as 0.1 eV. The transitions between bands are smeared by 0.1 eV, and their lifetimes, which would smooth peaks and dips, are left out.", "A reflectance is a flat surface's at normal incidence, and the colour is that of its mirror reflection in daylight. They and ε are means over polarisations. The film is free-standing and has that mean ε, and the sunlight is AM1.5G. The sphere is far smaller than the wavelength, and a value for a range is a mean over photon energy.", "The lowest plasmon is taken as the first energy at which ε₁ rises through zero with an ε₂ under 2, or under 5 if that zero is sharp. The strongest peak of energy loss can lie far higher. Over 8 eV ε₁ often grazes zero, so the plasmon can be many eV wide, and another zero could have counted. Its energy hasn't been tested against measurement."], "structure": {"cell": {"a": 4.471, "c": 10.762}, "sites": [["Ba", "2g", 0, 0.5, 0.2465], ["Ni", "1a", 0, 0, 0], ["Ga", "1b", 0.5, 0.5, 0], ["Ga", "1c", 0.5, 0.5, 0.5], ["Ga", "1d", 0, 0, 0.5], ["Ga", "2g", 0, 0.5, 0.6328], ["Ga", "2g", 0, 0.5, 0.8862]], "relaxed_in": "r²SCAN", "starting_structure": "a calculated one from the Alexandria database"}, "values": {"unscreened_plasma_energy_of_free_electrons_eV": 4.07, "least_unscreened_plasma_energy_over_polarisations_eV": 3.08, "polarisation_of_plasmon_and_onset": "across c", "lowest_plasmon_eV": 11.98, "interband_onset_eV": null, "reflectance_percent": {"450 nm": 54, "550 nm": 56, "633 nm": 59, "650 nm": 60}, "permittivity_at_633_nm": {"ε1": -3.9, "ε2": 21}, "interband_ε2": {"0.5 eV": 60, "0.75 eV": 48, "1 eV": 24, "1.25 eV": 21, "1.5 eV": 27, "2 eV": 21, "3 eV": 15, "5 eV": 6.7}, "plasmonic_quality_−ε1/ε2_at_633_nm": 0.18, "colour_CIELAB": {"L*": 80, "a*": 2, "b*": 2, "C*": 3}, "sunlight_absorbed_by_an_opaque_piece_percent": 40, "daylight_through_a_10_nm_film_percent": 23, "width_of_hyperbolic_range_eV": 0.0, "absorption_of_a_small_sphere_in_water_um2_per_um3": {"400 to 700 nm": 15, "700 to 1350 nm": 5.4}, "mean_interband_ε2_from_800_to_2500_nm": 33}, "ground_state": {"method": "r²SCAN", "program": "dft", "energy_above_hull_meV_per_atom": 84, "magnetic_order": "none"}, "notes_on_the_results": {"notes": ["The free electrons' plasma energy is 4.07 eV (4.5 across c and 3.1 along c). The plasmon is given for light polarised across c, where the crystal conducts best. That polarisation's ε₁ first rises through zero at 1.25 eV, but with an ε₂ of 21 that is too damped to count as a plasmon. The lowest zero that is sharp, or has little loss, is the plasmon at 11.98 eV.", "Up to 8 eV, the mean ε₂ of the transitions between bands has a local peak of 29 at 1.6 eV. For light polarised across c, the ε₂ of the transitions between bands is already over 1 at 0.3 eV, the lowest energy that is looked at, so no onset is given. A clear window, in which it stays under 1 just above the plasmon, is looked for only where the plasmon lies under 5 eV.", "At 633 nm, by axis, ε is −7.2 + 21i across c and 2.8 + 22i along c. Depending on the polarisation, it reflects 62% across c and 53% along c, a contrast of 9 points.", "The absorption of a small sphere of it in water has no strong, clear peak between 0.5 and 5 eV, but rises to 77 μm² per μm³ by 5 eV. The sphere's plasmon needs ε₁ near −3.5 and a small ε₂.", "From 1.62 eV to 2.39 eV, ε₁ is negative for one polarisation and positive for another, and that is the widest of several such stretches. But to count as hyperbolic it has to be larger in size than ε₂ in both, and no such range is 0.05 eV wide. Within that stretch it comes nearest at 1.76 eV, where ε is −8.7 + 30i across c and 5.5 + 20i along c."]}, "run_times": {"this_property": ["r²SCAN single point with independent-particle optics (10 atoms, 294 k-points, 147-point k-mesh for the optics, 143 bands, k·p interpolation between the k-points): 2.0 min on 4 vCPUs (AMD EPYC)."]}}